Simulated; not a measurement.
{"series": "XPS lines: Interstitial F inside the electrode, for monoclinic HfO₂ between electrodes, by the electrode", "what_changes": "the electrode. The atom with the hole differs too, as each member says", "about": "These values are gathered from the members' own records, and the series may have further members that aren't given here. A pair of members is compared in the methods that have both. The methods disagree on it if two put it in opposite orders, each by more than any stated margin, and it's otherwise too close to tell if one is within that margin. Signs are counted likewise. A percentage is null where the mean size is within the margin. Agreement between methods doesn't show that they're right.", "quantities": [{"quantity": "the added atom's F 1s binding energy from the Fermi level, in eV", "methods_and_checks": ["XPS binding energies by ΔSCF in VASP 6.6.1, with plane waves to 420 eV and PAW potentials, in the meta-GGA r²SCAN, the meta-GGA LAK and the GGA PBEsol, each self-consistent. A binding energy is the total energy with one core electron taken from one atom, less the ground state's, with the atoms held. The valence electrons relax about the hole. The hole is spherical and has no spin, and the other core electrons are frozen, so there are no multiplets, spin–orbit splittings, satellites or widths. The structures were relaxed beforehand in our DFT code's r²SCAN. The runs have the one k-point (¼, ¼, 0), 0.2 eV of Gaussian smearing and no spin. The electron goes to the Fermi level, so the cell stays neutral. The hole's periodic images are removed by this study's own model of a Gaussian charge between grounded plates, with the oxide's calculated optical permittivity. The metal's electrons screen the hole, partly on its own atom, whose gain is counted in the bands within about 1 eV of the Fermi level. Holes are made only in the metal and within about 5.5 Å of it, since in so small a cell a further one and its images can pull the oxide's conduction band down to the Fermi level. The defect has the lowest form that a search found near its site, from starts that were built by rule or proposed by learned potentials. It's named as it was built, and its bonds show what it became. Only a few of the added and near atoms have a hole. Most near ones were picked for a bond to an added atom or for the largest change of their potential in our DFT code, so they aren't typical. The Fermi level sets its charge. Its own images are removed by that model too, with the static permittivity and a charge that is fitted to the far atoms' levels. Each binding energy is calculated as a difference from the same line in a gas, and put on an absolute scale by the measured F 1s at 694.23 eV in HF (as given in Huang, J. Chem. Theory Comput., 20, 7990, 2024). A shift uses no measured value. Against measurements, this study's HSE06 values (r²SCAN's at metals) were off on average by 0.32 eV (28.4%) in 55 shifts of atoms at interfaces or defects (with the right sign in 50 of the 51 of 0.3 eV or more), 0.33 eV (12.1%) in 16 shifts between layers (with the right sign in 16 of the 16 of 0.3 eV or more) and 0.42 eV (42% of a typical shift of 1 eV) in 38 lines counted from another element's or from a metal's Fermi level. Our marks are 25% with nine right signs in ten for each of the first two groups, and 0.5 eV for the third. By those, the first misses. Without GeO₂'s values, whose miss led us to change Ge's PAW file, the first group was 0.29 eV (26.6%) off, and the first misses. 49 more measured values have no calculated one. A measured peak's assignment to a bonding is itself often inferred, and some were measured on another shell, as Ga's and Ge's 3d. As a test of the frozen core, HSE06's shifts between gas molecules were set against all-electron ΔSCF in PySCF: F 1s was, on average over 9 shifts, 0.05 eV (3%) off, mostly too large. Each value is one atom's, in one small model, and atoms of one bonding differ by a few tenths of an eV in a glass. The core is frozen but for the hole."], "members": [{"member": "TiN(001), on the oxide's (010) face: interstitial F, 2.3 Å into the electrode from the electrode's outer plane at interface 1: F289, added, with bonds to five Ti", "note": "With the defect, N81 lies 2.2 Å from its own site in the clean stack; the added F289 has taken the site of N81; 8 bonds beyond the defect's own atoms have formed or broken, so the changes include a rearrangement of the stack.", "r²SCAN": 686.58, "LAK": 686.78, "PBEsol": 686.3}, {"member": "Ti₃AlC(001), on the oxide's (001) face: interstitial F, 4.1 Å into the electrode from the electrode's outer plane at interface 1: F277, added, with bonds to four Ti and one Al", "r²SCAN": 687.51, "LAK": 687.48, "PBEsol": 687.42}], "agreement": {"margin": 0.1, "all methods": {"on_each_member's_sign": {"agree": 2, "disagree": 0}, "on_each_pair's_order": {"agree": 1, "disagree": 0}}, "LAK against r²SCAN": {"on_each_member's_sign": {"agree": 2, "disagree": 0}, "on_each_pair's_order": {"agree": 1, "disagree": 0}, "mean_difference": 0.085, "mean_absolute_difference_as_percent_of_the_mean_size": 0.0, "mean_absolute_difference_in_changes_between_members_as_percent_of_their_mean_size": 24.7}, "PBEsol against r²SCAN": {"on_each_member's_sign": {"agree": 2, "disagree": 0}, "on_each_pair's_order": {"agree": 1, "disagree": 0}, "mean_difference": -0.185, "mean_absolute_difference_as_percent_of_the_mean_size": 0.0, "mean_absolute_difference_in_changes_between_members_as_percent_of_their_mean_size": 20.4}}}, {"quantity": "the change that the defect makes in an atom's Ti 2p binding energy, in eV", "methods_and_checks": ["XPS binding energies by ΔSCF in VASP 6.6.1, with plane waves to 420 eV and PAW potentials, in the meta-GGA r²SCAN, the meta-GGA LAK and the GGA PBEsol, each self-consistent. A binding energy is the total energy with one core electron taken from one atom, less the ground state's, with the atoms held. The valence electrons relax about the hole. The hole is spherical and has no spin, and the other core electrons are frozen, so there are no multiplets, spin–orbit splittings, satellites or widths. The structures were relaxed beforehand in our DFT code's r²SCAN. The runs have the one k-point (¼, ¼, 0), 0.2 eV of Gaussian smearing and no spin. The electron goes to the Fermi level, so the cell stays neutral. The hole's periodic images are removed by this study's own model of a Gaussian charge between grounded plates, with the oxide's calculated optical permittivity. The metal's electrons screen the hole, partly on its own atom, whose gain is counted in the bands within about 1 eV of the Fermi level. Holes are made only in the metal and within about 5.5 Å of it, since in so small a cell a further one and its images can pull the oxide's conduction band down to the Fermi level. The defect has the lowest form that a search found near its site, from starts that were built by rule or proposed by learned potentials. It's named as it was built, and its bonds show what it became. Only a few of the added and near atoms have a hole. Most near ones were picked for a bond to an added atom or for the largest change of their potential in our DFT code, so they aren't typical. The Fermi level sets its charge. Its own images are removed by that model too, with the static permittivity and a charge that is fitted to the far atoms' levels. Each binding energy is calculated as a difference from the same line in a gas, and put on an absolute scale by the measured Ti 2p₃/₂ at 465.4 eV in TiCl₄ (as given in Kahk, Faraday Discuss., 236, 364, 2022). A shift uses no measured value. Against measurements, this study's HSE06 values (r²SCAN's at metals) were off on average by 0.32 eV (28.4%) in 55 shifts of atoms at interfaces or defects (with the right sign in 50 of the 51 of 0.3 eV or more), 0.33 eV (12.1%) in 16 shifts between layers (with the right sign in 16 of the 16 of 0.3 eV or more) and 0.42 eV (42% of a typical shift of 1 eV) in 38 lines counted from another element's or from a metal's Fermi level. Our marks are 25% with nine right signs in ten for each of the first two groups, and 0.5 eV for the third. By those, the first misses. Without GeO₂'s values, whose miss led us to change Ge's PAW file, the first group was 0.29 eV (26.6%) off, and the first misses. 49 more measured values have no calculated one. A measured peak's assignment to a bonding is itself often inferred, and some were measured on another shell, as Ga's and Ge's 3d. As a test of the frozen core, HSE06's shifts between gas molecules were set against all-electron ΔSCF in PySCF: Ti 2p was, in one shift, 0.29 eV (7%) too large. Each value is one atom's, in one small model, and atoms of one bonding differ by a few tenths of an eV in a glass. The core is frozen but for the hole."], "members": [{"member": "TiN(001), on the oxide's (010) face: interstitial F, 2.3 Å into the electrode from the electrode's outer plane at interface 1: Ti86, bonded to the added F, with bonds to five N and one F", "note": "With the defect, N81 lies 2.2 Å from its own site in the clean stack; the added F289 has taken the site of N81; 8 bonds beyond the defect's own atoms have formed or broken, so the changes include a rearrangement of the stack.", "r²SCAN": -0.14, "LAK": -0.15, "PBEsol": -0.16}, {"member": "Ti₃AlC(001), on the oxide's (001) face: interstitial F, 4.1 Å into the electrode from the electrode's outer plane at interface 1: Ti20, bonded to the added F, with bonds to two Al, two C and one F", "r²SCAN": 0.24, "LAK": 0.24, "PBEsol": 0.23}], "agreement": {"margin": 0.1, "all methods": {"on_each_member's_sign": {"agree": 2, "disagree": 0}, "on_each_pair's_order": {"agree": 1, "disagree": 0}}, "LAK against r²SCAN": {"on_each_member's_sign": {"agree": 2, "disagree": 0}, "on_each_pair's_order": {"agree": 1, "disagree": 0}, "mean_difference": -0.005, "mean_absolute_difference_as_percent_of_the_mean_size": 2.6, "mean_absolute_difference_in_changes_between_members_as_percent_of_their_mean_size": 2.6}, "PBEsol against r²SCAN": {"on_each_member's_sign": {"agree": 2, "disagree": 0}, "on_each_pair's_order": {"agree": 1, "disagree": 0}, "mean_difference": -0.015, "mean_absolute_difference_as_percent_of_the_mean_size": 7.9, "mean_absolute_difference_in_changes_between_members_as_percent_of_their_mean_size": 2.6}}}]}